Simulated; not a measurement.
{"formula": "K3SbS4", "space_group": "Cmc2_1", "property": "the electronic and static permittivities, Born charges and optical vibrations at Γ", "method": {"name": "the dielectric response, starting from the crystal as relaxed in r²SCAN", "program": "our DFT code", "run_in": "r²SCAN", "as_run": ["Our DFT code calculated the response to a field and the vibrations at Γ by perturbation theory in r²SCAN, for the relaxed crystal."], "by_quantity": ["birefringence: r²SCAN, of the electrons alone, at long wavelengths; in size", "refractive index: r²SCAN, of the electrons alone, at long wavelengths"], "in_general": "Perturbation theory gives the electronic permittivity and, except in most magnets, the Born charges. Where it can't take the ground state's functional, another stands in. Harmonic vibrations give the ions' part. Against measurements, r²SCAN's electronic permittivity was typically 5% off (HSE06's 2%), at worst 31% high or 66% low, and the top frequency 3%. Across 120 crystals, r²SCAN's static permittivity was typically 4% off below 20, and 21% above. Our DFT code gives the electrons' response and force constants. A repeat uses VASP. Our own scripts take slopes where runs give only forces or Berry phases, impose symmetry and sum rules, find the modes, and apply Gonze and Lee's formulas."}, "notes": ["Our DFT code calculated the response to a field and the vibrations at Γ by perturbation theory in r²SCAN, for the relaxed crystal."], "caution": "Some of these results are doubtful; see the notes after them.", "values": {"electronic_permittivity": 3.59, "static_permittivity": 7.3, "refractive_index": 1.896, "birefringence": 0.017, "lowest_optical_vibration_at_Γ_in_cm⁻¹": 16, "highest_vibration_at_Γ_without_the_longitudinal_shift_in_cm⁻¹": 378, "highest_vibration_at_Γ_with_the_longitudinal_shift_in_cm⁻¹": 389}, "structure": {"cell": {"a": 10.723, "b": 11.382, "c": 7.721}, "sites": [["K", "4a", 0, 0.1984, 0], ["K", "8b", 0.2209, 0.466, 0.0073], ["Sb", "4a", 0, 0.2566, 0.501], ["S", "4a", 0, 0.0728, 0.3611], ["S", "4a", 0, 0.4081, 0.2934], ["S", "8b", 0.1786, 0.273, 0.6753]], "relaxed_in": "r²SCAN", "starting_structure": "a measured one from the Crystallography Open Database"}, "notes_on_the_results": {"notes": ["Electronic permittivity ε∞, with the ions held: 3.62 along a, 3.56 along b and 3.60 along c, with a mean of 3.59. Well below the gap and above the vibrations, the mean gives a refractive index of 1.896, and the birefringence is 0.017.", "Born charges in e, as means over directions: K1 +1.18 (principal values +1.07, +1.11 and +1.38), K2 +1.18 (principal values +1.04, +1.09 and +1.40), Sb +2.87, S1 −1.65 (principal values −2.27, −1.39 and −1.29), S2 −1.62 (principal values −2.25, −1.31 and −1.31), S3 −1.57 (principal values −2.12, −1.33 and −1.25). For a shift and a field along c they are +1.38, +1.09, +2.88, −1.41, −1.88 and −1.57.", "Static permittivity, with the ions free and the cell held: 8.15 along a, 6.65 along b and 7.00 along c, with a mean of 7.27. Of the 3.67 that the ions add to the mean, 0.84 comes from the vibration at 59 cm⁻¹ (kinetic energy 83% K and 11% Sb), 0.42 from that at 190 cm⁻¹ (74% S, 14% K and 12% Sb) and 0.39 from that at 190 cm⁻¹ (76% S and 15% K). The polar vibrations' mean frequency, weighted by what each adds and taken over inverse squares, is 91 cm⁻¹. That leaves out those under 56 cm⁻¹, which together add only 0.09.", "Optical vibrations at Γ, without the longitudinal shift, run from 16 to 378 cm⁻¹, and number 45. The lowest one's kinetic energy is 74% K and 21% S, and the highest one's 73% S and 27% Sb. With the field that a long polar wave brings, the highest frequency in any direction is 389 cm⁻¹.", "The lowest frequency is too near zero to tell whether the crystal would distort, since for such a vibration a real one under 20 cm⁻¹ can't be told from an imaginary one."], "on_the_method": {"caveats": ["The lowest frequency is too near zero to tell whether the crystal would distort, since for such a vibration a real one under 20 cm⁻¹ can't be told from an imaginary one."]}}, "run_times": {"this_calculation": ["Our DFT code, r²SCAN DFPT Γ-point phonons, permittivity and Born charges with their ground state (16 atoms, 32 k-points, 32-point k-mesh for the density and further k-points of its own for the field's response): 52 s on 16 vCPUs (AMD EPYC)."]}}